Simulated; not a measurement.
{"formula": "CrZn2Al8", "space_group": "C2/m", "property": "Bader charges", "method": {"name": "r²SCAN, with Bader's analysis of the density", "program": "our DFT code", "known_error": "In our tests on over 100 crystals, our DFT code's and VASP's mean charges of an element differed by 0.01 e in the median, and by about 0.3 e at most, in perchlorates, where our DFT code's match a calculation with all the electrons."}, "notes": ["Sites are numbered by element in the order of the structure's list, and are given only where an element's atoms differ by 0.05 e or more.", "A Bader charge is not an oxidation state: in a salt it's usually smaller, and in an alloy it also counts how the atoms share the space.", "Our own script averages the atoms' charges, and gives any maximum of the density on a bond between two like atoms of a non-metal or metalloid to those atoms.", "Electrons between the atoms, as in an electride, count as an atom's unless the density has a maximum there.", "The remaining notes are on the crystal's structure and ground state.", "r²SCAN puts the magnetic metals Cr, Fe and Co too low in energy beside many of their compounds, so one that has been made can seem unstable, most of all where that element is among its competing phases.", "r²SCAN can give a metal moments that are too large, or that the real one lacks, and can choose the wrong order."], "caution": "The crystal's structure or ground state is in some doubt; see the notes after the results.", "structure": {"cell": {"a": 14.123, "b": 3.91, "c": 6.319, "beta": 104.3}, "sites": [["Cr", "2a", 0, 0, 0], ["Zn", "4i", 0.279, 0, 0.3779], ["Al", "4i", 0.0915, 0, 0.438], ["Al", "4i", 0.1801, 0, 0.9039], ["Al", "4i", 0.3643, 0, 0.8293], ["Al", "4i", 0.4562, 0, 0.2722]], "relaxed_in": "r²SCAN", "starting_structure": "a calculated one from the Alexandria database"}, "values": {"mean_charges_e": {"Cr": -0.14, "Zn": -0.57, "Al": 0.16}, "charges_of_unlike_sites_e": {"Al1": 0.14, "Al2": 0.05, "Al3": 0.23, "Al4": 0.22}, "mean_basin_volumes_Å3": {"Cr": 15.3, "Zn": 17.1, "Al": 14.9}}, "ground_state": {"method": "r²SCAN", "program": "our DFT code", "energy_above_hull_meV_per_atom": 56, "magnetic_order": "ferromagnetic", "kind_of_order_is_decided_in_this_method": false}, "notes_on_the_results": {"notes": ["The remaining notes are on the crystal's structure and ground state.", "The magnetic order is undecided, since the lowest states are too close to rank with confidence."]}, "run_times": {"this_property": ["Our DFT code, r²SCAN single point with Bader charges (11 atoms, 588 k-points, spin-polarised): 44 s on 16 vCPUs (Intel Xeon)."]}}